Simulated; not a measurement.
{"formula": "CdCl2", "space_group": "P-3m1", "property": "relaxed structure and formation energy", "method": {"name": "r²SCAN+rVV10", "program": "dft", "known_error": "On layered crystals in our tests, it missed measured formation enthalpies by 0.08 eV per atom and volumes by 1.9% on average. Its competing phases and elements may have used any of our builds. Put on one zero, their energies agreed within 0.13 meV per atom in nine of ten, but about one magnetic run in fifty ended in another state."}, "notes": ["A learned potential took the relaxation's first steps, and DFT finished it. No distortion of lower symmetry was looked for, except any that an order of spins or orbitals brings, so the crystal may be unstable against one.", "The hull is built from a list of measured and predicted phases of these elements, in the same method. Most of those were relaxed by a learned potential and then loosely by DFT, which in a few left the potential's cell as it was.", "The formation energy is relative to hcp Cd and Cl₂ molecules.", "The gap of a halide in r²SCAN+rVV10 is typically 25 to 35% too narrow, by our tests."], "structure": {"cell": {"a": 3.829, "c": 5.827}, "sites": [["Cd", "1a", 0, 0, 0], ["Cl", "2d", "1/3", "2/3", 0.2469]], "relaxed_in": "r²SCAN+rVV10", "before_relaxation": {"source": "a calculated one from the Materials Project", "space_group": "C2/m", "cell": {"a": 6.674, "b": 3.871, "c": 6.217, "beta": 97.34}, "sites": [["Cd", "2a", 0, 0, 0], ["Cl", "4i", 0.3059, 0, 0.7669]]}}, "values": {"formation_energy_eV_per_atom": -1.428, "energy_above_hull_meV_per_atom": 0, "cohesive_energy_eV_per_atom": 2.75, "band_gap_eV": 4.19, "gap_is_direct": false, "least_direct_gap_eV": 4.32, "density_g_per_cm3": 4.11, "volume_Å3_per_atom": 24.66, "magnetic_order": "none", "dimensions_of_bonding": 2, "is_polar": false, "nearest_neighbours_Å": {"Cd–Cl": 2.64}, "neighbours": {"Cd": "6 Cl at 2.64 Å [CdCl₆ octahedron, angles 87 to 93°]", "Cl": "3 Cd at 2.64 Å"}, "shortest_distances_of_other_pairs_Å": {"Cd–Cd": 3.83}, "lowest_mixture_of_other_formulas": [{"formula": "Cd13Cl28", "space_group": "Cm", "share_of_atoms": 0.911, "formation_energy_eV_per_atom": -1.336, "structure_is_by_analogy": true}, {"formula": "CdCl", "space_group": "I4/mmm", "share_of_atoms": 0.089, "formation_energy_eV_per_atom": -1.004, "structure_is_by_analogy": true}], "energy_above_that_mixture_meV_per_atom": -121}, "measured": ["Measured on CdCl2 (phase not stated): band gap 6.7 eV (35 K, approximate, onset of interband transition above exciton peak, reflectance).", "Measured on CdCl2 (R-3m): band gap 6.4 eV (single crystal, near-normal-incidence reflectance).", "Measured on CdCl2 (R-3m): cohesive energy 177.6 kcal/mol, or 2.567 eV per atom (298 K).", "Measured on CdCl2 (R-3m): cohesive energy 2.53 eV per atom.", "Measured on CdCl2 (CdCl2 type, R-3m): cohesive energy 178.2 kcal/mol.", "Measured on CdCl2 (rhombohedral, R-3m): density 4.08 g/cm³ (298 K).", "Measured on CdCl2 (C19, R-3m): density 4.047 g/cm³.", "Measured on CdCl2 (R-3m): formation enthalpy -93 kcal/mol (291 K).", "Measured on CdCl2 (R-3m): formation enthalpy -391.5 kJ/mol, or -1.353 eV/atom (298 K).", "Measured on CdCl2 (R-3m): formation enthalpy -389 kJ/mol (298 K).", "Measured on CdCl2 (R-3m): volume 24.94 Å³/atom (diffraction)."], "notes_on_the_results": {"notes": ["The crystal's relaxation began in space group C2/m with 3 atoms in the primitive cell, and ended within 0.03 Å of the higher symmetry of space group P-3m1.", "Through its 6 Cl, Cd shares edges with 6 Cd.", "The strongest bonds, judged by their lengths, form layers, and the shortest contact between those is Cl–Cl at 3.69 Å.", "Another structure of this formula, a measured one (COD 1011332) in space group R-3m, lies 1 meV per atom below the crystal, which counts as a tie, and has nearly the same volume.", "No moments survive from a start with parallel spins.", "The band gap is indirect, from A to Γ. The least direct gap lies at Γ."]}, "run_times": {"relaxation_and_ground_state": ["The learned potential PET-MAD, first guess at the structure, which DFT may not use (3 atoms): 25 s on 4 vCPUs (Intel Xeon).", "r²SCAN+rVV10 single point (3 atoms, 120 k-points, spin-polarised): 8 s on 4 vCPUs (Intel Xeon).", "r²SCAN+rVV10 relaxation, 2 runs (3 atoms): 5 s (128 k-points, 2 steps) and 14 s (120 k-points, 8 steps) on 4 vCPUs (Intel Xeon).", "r²SCAN+rVV10 relaxation (3 atoms, 576 k-points, 2 steps): 6 s on 16 vCPUs (Intel Xeon).", "r²SCAN+rVV10 single point with band energies, 2 runs (3 atoms, 128 k-points): 6 s (bands at 35 k-points) and 8 s (bands at 232 k-points) on 4 vCPUs (Intel Xeon).", "Together these used 6.0 vCPU-minutes."]}}